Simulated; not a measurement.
{"formula": "LaMn4Se8", "space_group": "R-3m", "property": "Bader charges", "method": {"name": "r²SCAN+rVV10, with Bader's analysis of the density", "program": "our DFT code", "known_error": "In our tests on over 100 crystals, our DFT code's and VASP's mean charges of an element differed by 0.01 e in the median, and by about 0.3 e at most, in perchlorates, where our DFT code's match a calculation with all the electrons."}, "notes": ["Sites are numbered by element in the order of the structure's list, and are given only where an element's atoms differ by 0.05 e or more.", "A Bader charge is not an oxidation state: in a salt it's usually smaller, and in an alloy it also counts how the atoms share the space.", "Our own script averages the atoms' charges, and gives any maximum of the density on a bond between two like atoms of a non-metal or metalloid to those atoms.", "Electrons between the atoms, as in an electride, count as an atom's unless the density has a maximum there.", "The remaining notes are on the crystal's structure and ground state.", "Without a U, r²SCAN+rVV10 can turn an insulating sulfide or selenide with moments into a metal, as r²SCAN did GaV₄S₈ in our tests, though most such metals had no gap in HSE06 either.", "r²SCAN+rVV10 can give a metal moments that are too large, or that the real one lacks, and can choose the wrong order."], "caution": "The crystal's structure or ground state is in some doubt; see the notes after the results.", "structure": {"cell": {"a": 7.375, "c": 21.023}, "sites": [["La", "3a", 0, 0, 0], ["Mn", "3b", 0, 0, 0.5], ["Mn", "9d", 0.5, 0, 0.5], ["Se", "6c", 0, 0, 0.2319], ["Se", "18h", 0.1662, 0.8338, 0.0984]], "relaxed_in": "r²SCAN+rVV10", "starting_structure": "a calculated one from the Alexandria database"}, "values": {"mean_charges_e": {"La": 1.87, "Mn": 1.2, "Se": -0.83}, "charges_of_unlike_sites_e": {"Se1": -0.68, "Se2": -0.88}, "mean_basin_volumes_Å3": {"La": 23.0, "Mn": 10.9, "Se": 32.7}}, "ground_state": {"method": "r²SCAN+rVV10", "program": "our DFT code", "energy_above_hull_meV_per_atom": 110, "magnetic_order": "ferromagnetic", "kind_of_order_is_decided_in_this_method": false}, "notes_on_the_results": {"notes": ["The remaining notes are on the crystal's structure and ground state.", "The magnetic order is undecided, since the lowest states are too close to rank with confidence.", "The Mn ions lie on a symmetry axis and, by a rough count from the net moment, may have their d level partly filled, and no run started from a Jahn–Teller distortion that alternates from ion to ion. So r²SCAN+rVV10 could have missed a gap that needs such a distortion, or an order of the orbitals or charges."]}, "run_times": {"this_property": ["Our DFT code, r²SCAN+rVV10 single point with Bader charges (13 atoms, 400 k-points, spin-polarised): 42 s on 16 vCPUs (AMD EPYC)."]}}